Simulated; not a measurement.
{"formula": "CdSnP2", "space_group": "I-42d", "property": "the band gap in LAK, TASK, mTASK or HLE17, semilocal stand-ins for a hybrid", "method": {"name": "a meta-GGA made for gaps, starting from the crystal as relaxed in r²SCAN+rVV10", "program": "VASP 6.6.1", "settings": {"functional": "LAK"}, "run_in": "LAK", "in_general": "Each meta-GGA is self-consistent on the ground state's structure and magnetic order, without spin–orbit coupling. In our tests against measured gaps, mean errors for s–p semiconductors and wide-gap insulators were: TASK +0.1 and −0.5 eV, mTASK +0.4 and +0.5, LAK −0.2 and −2.4, HLE17 −0.3 and −1.7, and r²SCAN −0.6 and −2.5. All were low for oxides with empty d shells, and TASK averaged −0.7 in oxides and fluorides. VASP gives the levels, and our own scripts find the band edges. Any check in GPAW calls Libxc through a wrapper of our own for LAK and HLE17, and makes some of its PAW files afresh."}, "structure": {"cell": {"a": 5.911, "c": 11.551}, "sites": [["Cd", "4a", 0, 0, 0], ["Sn", "4b", 0, 0, 0.5], ["P", "8d", 0.2571, 0.25, 0.125]], "relaxed_in": "r²SCAN+rVV10", "starting_structure": "a calculated one from the Materials Project"}, "values": {"band_gap_in_LAK_in_eV": 1.3, "excess_of_the_least_direct_gap_over_the_band_gap_in_LAK_in_eV": 0}, "notes_on_the_results": {"notes": ["Band gap in LAK, by VASP, on the structure that r²SCAN+rVV10 gave: 1.30 eV, direct, at Γ.", "Band gap in r²SCAN+rVV10 itself, by our DFT code in the ground state: 0.81 eV, direct, at Γ."]}, "run_times": {"this_calculation": ["VASP, LAK ground state and band-edge search (8 atoms, 5×5×5 k-mesh): 2.2 min on 16 vCPUs (Intel Xeon)."]}}